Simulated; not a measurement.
{"step": "Ir(cod)* → Ir* + cod*", "abbreviations": {"cod": "1,5-cyclooctadiene, C8H12"}, "face": "Ir(111)", "about": "Part of a network of reactions for the thermal atomic layer deposition of Ir on itself. The slab was cut from the crystal at rev-vdW-DF2's lattice (a = 3.859 Å), and is 11.1 Å thick, with its lowest 67% of atoms held. In rev-vdW-DF2's tests of this slab with Cl, CO and an adatom, a finer k-mesh than the energies' moved an energy of adsorption by up to 0.02 eV (1.0%), a wider cell (where the site was the same) by 0.05 eV (2.3%), and more held layers by 0.06 eV (2.9%), where the percentages are of those energies' mean size.", "method": "Plane-wave PAW DFT in our DFT code. rev-vdW-DF2 made the structures and vibrations, from starts that learned potentials proposed, and r²SCAN+rVV10, optB88-vdW and RPBE are single points on those structures. optB88-vdW is close kin to rev-vdW-DF2, so their agreement shows little, and RPBE has no dispersion, so it binds large fragments too weakly. A star marks what is adsorbed. Each fragment is alone in its cell on a clean face, where a film that grows is crowded and rough. Energies are electronic, with no zero-point energy unless they say so. The slab is Ir96, with its lowest 64 atoms held, in a cell of 1.03 nm² by 30 Å, with a dipole correction. Its k-mesh is 2×2 shifted for structures and 3×3 shifted for energies, which are extrapolated from a Gaussian smearing of 0.2 eV. Each energy had a search for lower electronic states. rev-vdW-DF2's also tested for a magnet, and the other methods have spin only where it found one. Wavenumbers are with the slab held still, so by the reduced mass the stretch of a bond to one of its atoms is too low, by up to about half where that atom is much the lighter. Reactants and products are each at their lowest found, and apart, from runs that aren't among those timed here. Atoms count as bonded within 1.22 times the sum of their covalent radii plus 0.1 Å, and hollows of different stacking aren't told apart.", "search": "The learned potential PET-MAD began 64 scans, and refined the lowest, which it also tried at 24 other places. Another learned potential climbed from 32 copies of the lowest tops. DFT tried 3 of the lowest paths, and a lower one may exist. Moves between sites and conformers are taken to be faster than the step. One calculator jumped between all these structures, which is the likely cause of any warning on its trajectory's energy.", "known_errors": ["Against 15 barriers of small molecules on Ru, Rh, Ir and NiAl, derived from measurements (three are those of functionals that match molecular beams, one of them RPBE), the mean absolute error was 0.41 eV (46% of the mean size) in rev-vdW-DF2, 0.50 (55%) in r²SCAN+rVV10, 0.35 (39%) in optB88-vdW and 0.16 (18%) in RPBE. On average rev-vdW-DF2 put the 7 from the gas 0.56 eV (77%) too low, the 5 splittings on the surface 0.29 eV (31%) too low and the 3 recombinations 0.28 eV (22%) too high. In rev-vdW-DF2, 29 differences between them of over 0.2 eV (0.87 on average) were 58% off, and 86% had the right sign. So rev-vdW-DF2 missed our pass mark (0.2 eV and 25%, with differences under 50% off and 85% right in sign). RPBE met it. Trends between faces are barely tested. No measured case had a halogen, a precursor or a large ligand, or was on Mo or a silicide.", "In all 26 whole reactions that were checked against tabulated enthalpies (of metal halides, carbonyls and RuO₄), all four methods put the way from the gaseous precursor to the film too far uphill, by a mean 1.6 to 1.9 eV a molecule (47% to 57% of the mean size). Their spread doesn't show this error, and how it's shared among the steps is unknown.", "A random 162 steps were searched again on PET-MAD alone, about three times as hard and from another seed. In rev-vdW-DF2 its top was over 0.1 eV lower (about 14% of a typical barrier) in 24, and that much higher in 11. Only 10 of the lower ones were converged saddles that lead to the products, and those were at most 0.5 eV lower.", "As a test of the program alone, VASP made r²SCAN+rVV10 single points on the same structures for 1099 steps of smaller fragments without spin. Its barriers differed from our DFT code's by a mean 0.004 eV (0.6% of their mean size), and by at most 0.03."], "outcome": "On the lowest proposed path DFT couldn't converge this step's saddle, so the barrier is only an estimate, which may be too high or too low. The top is no stationary point: DFT relaxed it with its reacting coordinates held where PET-MAD's path was highest, and with springs on any other bond within the adsorbate that was about to part. Its distances from the slab were held too, as a first relaxation slid away from that point or was otherwise unsound. ", "reaction_energy_eV": {"rev-vdW-DF2": 1.39, "r²SCAN+rVV10": 1.34, "optB88-vdW": 1.45, "RPBE": 2.2, "range": "0.86 eV, 54% of their mean size (0.11 eV without RPBE)", "signs": "agree"}, "in_rev-vdW-DF2": {"apart": {"Ir(cod)*": "Ir to 3 Ir", "Ir*": "Ir to 3 Ir", "cod*": "C to 1 Ir (×4)"}, "at_the_top": {"bonds_to_the_slab_Å": {"Ir1–Ir(s)": [2.46, 2.47, 2.48]}, "own_bonds_Å": {"C2–C4": 1.35, "C4–C6": 1.5, "C6–C9": 1.54, "C9–C12": 1.49, "C12–C14": 1.34, "C14–C16": 1.5, "C2–C19": 1.5, "C16–C19": 1.53, "C19–H21": 1.15}, "bader_charge_e": 0.06, "bader_charges_e": {"Ir1": -0.02, "C2": -0.08, "C4": -0.02, "C6": 0.05, "C9": 0.04, "C12": -0.05, "C14": -0.04, "C16": 0.06, "C19": 0.03}, "work_function_eV": {"clean": 5.75, "with_it": 4.29}, "d_band_centre_of_the_bonded_atoms_when_clean_eV": -2.13, "largest_move_of_a_slab_atom_Å": 0.16}}, "notes": ["Another path has a saddle in rev-vdW-DF2, at +0.30 eV from this top."], "run_times": ["a search for a fragment's poses with the learned potential PET-MAD (117 atoms): 300 s on 16 vCPUs (AMD EPYC).", "a search for a step's saddles with the learned potential PET-MAD, 2 runs (117 atoms): 2,209 to 4,854 s each on 16 vCPUs (AMD EPYC).", "rev-vdW-DF2 search for a saddle and its ends in our DFT code, with the learned potential PET-MAD choosing the steps, 4 runs (117 atoms): 854 to 7,572 s each on 16 vCPUs (AMD EPYC).", "rev-vdW-DF2 relaxation of a slab in our DFT code (96 atoms): 58 s on 16 vCPUs (AMD EPYC).", "rev-vdW-DF2 single point on a slab in our DFT code, with a search for lower electronic states, 3 runs (96 to 117 atoms): 37 to 547 s each on 16 vCPUs (AMD EPYC).", "r²SCAN+rVV10 single point on a slab in our DFT code, with a search for lower electronic states, 2 runs (96 to 117 atoms): 276 to 533 s each on 16 vCPUs (AMD EPYC).", "optB88-vdW single point on a slab in our DFT code, with a search for lower electronic states, 2 runs (96 to 117 atoms): 70 to 130 s each on 16 vCPUs (AMD EPYC).", "RPBE single point on a slab in our DFT code, with a search for lower electronic states, 2 runs (96 to 117 atoms): 52 to 96 s each on 16 vCPUs (AMD EPYC).", "searches for saddles and their ends with a learned potential, and not DFT (117 atoms): 31 s on one shared H100.", "rev-vdW-DF2 relaxation of a held top in our DFT code, with the learned potential PET-MAD choosing the steps (117 atoms): 148 s on 16 vCPUs (AMD EPYC).", "rev-vdW-DF2 force constants of an adsorbate by finite differences in our DFT code, 4 runs (117 atoms): 789 to 1,646 s each on 16 vCPUs (AMD EPYC, Intel Xeon)."]}